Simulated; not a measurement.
{"formula": "Al2GeTe", "space_group": "I-42d", "property": "effective masses", "method": {"name": "r²SCAN+rVV10 without spin–orbit coupling or phonons, as the bare bands' conductivity masses, averaged over each edge's carriers at 300 K", "program": "The DFT code and BoltzTraP2 26.3.1", "known_error": "In our tests against HSE06 with spin–orbit coupling, r²SCAN's mean masses were 8% off for the electrons of 12 semiconductors and 13% off for the holes of nine, which were mostly too light."}, "notes": ["A carrier's mass is the harmonic mean over directions.", "The distance to the next band is the least at one k-point, among the states within 0.1 eV of the edge.", "Spin–orbit coupling on its heavy atoms can change the masses markedly.", "Spin–orbit coupling splits a degenerate valence top, and can make the holes' density-of-states mass lighter.", "The remaining notes are on the crystal's structure and ground state.", "The gap in r²SCAN+rVV10 is typically 20 to 30% too narrow, by our tests.", "With spin–orbit coupling a gap in r²SCAN+rVV10 is usually too narrow, so it needn't be nearer the real one than the gap without."], "structure": {"cell": {"a": 5.963, "c": 11.924}, "sites": [["Al", "8d", 0.207, 0.25, 0.125], ["Ge", "4a", 0, 0, 0], ["Te", "4b", 0, 0, 0.5]], "relaxed_in": "r²SCAN+rVV10", "starting_structure": "a calculated one from the Alexandria database"}, "values": {"electron_mass_mₑ": 0.38, "electron_masses_by_direction_mₑ": {"in the ab plane": 0.33, "along c": 0.56}, "electron_density_of_states_mass_mₑ": 0.78, "effective_density_of_conduction_states_at_300_K_per_cm3": 1.7e+19, "conduction_bottom_at": "Γ", "distance_to_the_next_conduction_band_eV": 0.0, "hole_mass_mₑ": 0.4, "hole_masses_by_direction_mₑ": {"in the ab plane": 0.36, "along c": 0.53}, "hole_density_of_states_mass_mₑ": 1.4, "effective_density_of_valence_states_at_300_K_per_cm3": 4.2e+19, "valence_top_at": "Γ", "distance_to_the_next_valence_band_eV": 0.0}, "ground_state": {"method": "r²SCAN+rVV10", "program": "dft", "energy_above_hull_meV_per_atom": 0, "magnetic_order": "none"}, "notes_on_the_results": {"notes": ["Two bands meet at the valence top."]}, "run_times": {"this_property": ["r²SCAN+rVV10 single point with band energies, 2 runs (8 atoms, 75 k-points): 7 s (bands at 1 k-point) and 9 s (bands at 30 k-points) on 4 vCPUs (Intel Xeon).", "r²SCAN+rVV10 single point with band energies, 5 runs (8 atoms, 75 k-points): from 8 s (bands at 156 k-points) to 15 s (bands at 250 k-points) on 16 vCPUs (AMD EPYC), summing to 56 s.", "BoltzTraP2, band interpolation and Boltzmann transport (8 atoms, 5 bands, 657 irreducible k-points): 18 s on 4 vCPUs (AMD EPYC).", "Together these used 17 vCPU-minutes."]}}